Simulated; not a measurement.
{"material": "amorphous SiO₂/largely crystalline HfO₂ with an oxide layer of 75% Ce and 25% Gd", "family": "dipole layers between amorphous silica and largely crystalline hafnia", "design": {"dopant": "Ce", "codopant": "Gd", "share": 25}, "added_cations_1e14_per_cm2": {"Ce": 5.44, "Gd": 1.81}, "method": "Learned potentials made this structure. NEP89 quenched the two films, and PET-MAD relaxed them, and then, with every mass set to 25 u, melted the middle of the stack at 5000 K, held it at 3200 K for 4.5 ps, cooled it to 1400 K in 9 ps and then to 100 K, and relaxed it. r²SCAN in VASP at 420 eV (PAW, Γ point, dipole correction) then relaxed it for up to 12 steps, towards 0.12 eV/Å. Atoms tagged 0 stayed where the potentials put them, and those tagged 2 moved as one body. A threshold shift is the vacuum step of a blank, which is the same stack with a layer of HfO₂, less this stack's. The learned potential is poor for open 4f shells, so it melted Y in place of Gd, and only the DFT relaxation tells the two apart. There Gd is trivalent, with its 4f electrons held in the core, so their levels are left out of the gap. Our DFT code has no PAW file of Eu, Gd or Yb with 4f in the core, so VASP calculated these cells. The undoped ones are our DFT code's.", "check_against_measurements": "This method missed its check: for six elements, differences between mean shifts were 0.32 V off, where 0.25 was allowed and predicting no change gives 0.44. That supports a large change's direction, and not its size. The other quantities are unchecked. No measured shift was compared for Ce. Measured with Gd alone, in other stacks: about −0.35 V from a cap of unknown dose, though +0.11 V without the gate's silicon overlayer (Caraveo-Frescas et al., Applied Physics Letters, 2012).", "limits": "There is no silicon channel, gate metal or fixed charge, and the layer was put at the interface by hand. The potentials have no explicit long-range electrostatics. PET-MAD's energies favour large dipoles more than r²SCAN's do, so it probably exaggerates differences between layers. The slab's free faces can set its gap. The melt's height is fixed by an assumed volume for each oxide, which the added thickness mostly repeats.", "note": "This is one small glass. Its step scatters from glass to glass by 0.6 to 1.2 V, depending on the layer, so only the mean of many is a prediction. A state's shares are of its weight inside VASP's PAW spheres, and another division would give other shares.", "zero_of_the_shifts": "The blank only adds HfO₂ to HfO₂, which should shift nothing, yet its vacuum step lies 0.26 ± 0.05 V from that of the stack with no layer, for an unknown cause. So the zero of these shifts is unsure by about that much, and those from the blank were mostly more negative than the measured ones.", "threshold_shift_of_all_cells_V": {"mean": -0.508, "standard_error": 0.065, "cells": 121, "mean_from_the_stack_with_no_layer": -0.233}, "r2SCAN": {"vacuum_step_hafnia_less_silica_eV": -1.354, "slab_gap_eV": 1.327, "highest_filled_state_shares": {"Si": 0.0, "O": 0.9, "Hf": 0.06, "Ce": 0.03, "Gd": 0.01}, "lowest_empty_state_shares": {"Si": 0.0, "O": 0.01, "Hf": 0.0, "Ce": 0.99, "Gd": 0.0}, "threshold_shift_V": -0.498, "largest_force_left_eV_per_angstrom": 0.124, "dopants": {"Ce": {"effective_coordination_number": 5.0, "oxygen_bond_angstrom": 2.236, "share_of_its_oxygens_on_Si": 0.37, "share_of_its_oxygens_on_Hf": 0.63}, "Gd": {"effective_coordination_number": 5.78, "oxygen_bond_angstrom": 2.323, "share_of_its_oxygens_on_Si": 0.38, "share_of_its_oxygens_on_Hf": 0.69}}, "Si_O_Si_bridges": 41, "oxygens_on_one_Si": 14, "O_O_bonds": 0}, "structure_from_the_learned_potentials": {"cell_angstrom": [10.5, 10.5, 29.0], "elements": "Si Si Si O O O O O Si O O O O O O O O O Si O Si O O O Si O O O O O Si O Si O O Si Si O Si Si Si O O O Si O O O Si O O Si O Si Si O O O O O O O O Si O O O Si Si O Si Si Hf O O Hf Hf O Hf O O O O O O Hf O Hf O Hf Hf O O Hf Hf O O O O Hf O O Hf O O O O Hf Hf Hf O Hf O O O O O Hf O O O O O Hf O Hf Hf O Hf O O O Hf O Hf O O O O O Hf O O O O O Ce Ce O Gd O Ce O O O Ce O O O Ce O O O Gd O O Ce", "tags": "10100011001001011011010010101011010110001111011001101101000110010101100012212221222112122222121212221112112111221111212111212122111122222121112111111111111111111111111", "positions_angstrom": [[8.859, 4.594, 15.23], [5.356, 6.507, 5.676], [5.485, 1.642, 9.057], [4.18, 5.397, 5.515], [1.628, 4.806, 5.443], [1.114, 8.47, 7.61], [5.247, 8.995, 11.852], [4.759, 2.574, 10.189], [8.049, 5.33, 5.888], [6.78, 2.412, 8.341], [10.405, 4.12, 11.404], [6.089, 2.103, 5.824], [2.906, 4.525, 7.739], [2.656, 10.229, 12.024], [0.042, 10.028, 5.811], [9.424, 2.295, 9.816], [7.362, 5.096, 14.782], [6.75, 5.894, 5.082], [3.009, 5.589, 8.952], [9.604, 8.302, 14.344], [1.043, 8.726, 6.018], [5.591, 8.116, 9.495], [2.514, 9.02, 5.458], [9.442, 9.755, 8.144], [0.41, 1.993, 9.219], [4.476, 9.098, 7.362], [0.143, 0.304, 12.328], [7.927, 3.803, 6.396], [2.275, 0.621, 14.529], [8.487, 1.21, 6.593], [1.273, 4.287, 10.559], [1.373, 1.107, 10.163], [0.017, 8.71, 8.768], [1.274, 6.516, 13.786], [3.513, 2.834, 5.802], [8.977, 3.722, 10.549], [5.403, 8.46, 13.388], [0.571, 7.324, 5.357], [4.574, 1.642, 6.175], [4.758, 7.742, 8.196], [3.442, 0.234, 13.411], [1.98, 3.576, 14.817], [5.834, 0.254, 9.814], [4.27, 9.452, 14.156], [0.358, 5.767, 5.796], [1.173, 3.403, 9.218], [0.699, 9.17, 10.211], [5.62, 6.753, 7.259], [9.351, 6.058, 8.322], [1.702, 5.722, 9.936], [8.934, 4.896, 9.39], [4.083, 9.208, 5.781], [4.196, 5.088, 9.941], [0.194, 7.139, 14.795], [9.804, 0.37, 7.015], [9.686, 7.388, 9.137], [4.896, 7.964, 5.057], [0.142, 5.61, 7.417], [4.504, 1.344, 7.78], [5.055, 6.903, 13.664], [2.53, 3.771, 11.501], [0.369, 1.413, 7.72], [4.37, 0.25, 5.357], [4.164, 3.851, 11.002], [9.456, 5.36, 5.061], [10.082, 1.147, 15.384], [3.315, 7.041, 8.362], [1.244, 10.378, 11.209], [6.104, 9.288, 10.499], [8.207, 6.273, 7.208], [3.06, 4.377, 6.116], [7.349, 2.369, 6.804], [1.03, 8.772, 20.108], [9.931, 5.136, 23.887], [6.434, 7.943, 23.942], [8.288, 0.085, 19.504], [1.184, 9.094, 23.511], [9.933, 10.386, 23.888], [8.182, 3.843, 23.516], [3.913, 3.965, 18.506], [1.183, 7.624, 22.121], [1.181, 5.1, 21.929], [2.931, 5.136, 23.883], [1.572, 2.114, 17.482], [9.753, 1.455, 20.309], [2.933, 1.26, 22.413], [10.477, 3.766, 19.381], [8.185, 9.093, 23.516], [6.43, 2.693, 23.943], [6.432, 1.257, 22.418], [1.182, 3.844, 23.511], [8.18, 2.372, 22.129], [8.975, 3.702, 16.583], [2.933, 6.51, 22.413], [8.349, 3.412, 19.894], [4.691, 10.349, 21.93], [2.869, 9.241, 16.978], [2.934, 7.946, 23.938], [4.688, 5.1, 21.931], [4.683, 3.844, 23.513], [6.301, 3.671, 19.896], [2.977, 8.578, 20.526], [1.102, 1.967, 19.412], [8.183, 7.623, 22.127], [9.491, 9.038, 20.101], [8.368, 5.204, 19.118], [8.182, 5.097, 21.933], [2.554, 7.148, 17.208], [8.245, 7.346, 19.686], [8.391, 1.679, 16.476], [4.685, 7.624, 22.125], [9.93, 1.258, 22.416], [7.059, 8.971, 19.188], [9.245, 10.377, 17.551], [4.749, 10.16, 18.712], [6.283, 6.781, 20.294], [8.182, 10.348, 21.933], [3.082, 3.447, 16.663], [6.432, 5.134, 23.89], [7.995, 2.024, 18.453], [7.722, 3.551, 11.498], [9.472, 3.629, 14.046], [1.181, 10.349, 21.929], [5.675, 5.934, 15.581], [9.936, 7.946, 23.939], [4.821, 8.556, 19.864], [4.686, 9.094, 23.514], [1.18, 2.373, 22.122], [10.413, 5.626, 18.458], [0.928, 7.901, 16.062], [6.603, 1.038, 20.344], [10.049, 6.564, 20.349], [6.434, 6.508, 22.417], [4.683, 2.374, 22.123], [9.932, 6.509, 22.414], [6.433, 10.384, 23.892], [2.934, 10.386, 23.881], [7.016, 2.298, 15.151], [2.931, 2.696, 23.937], [8.987, 7.248, 17.833], [5.35, 5.269, 19.089], [2.887, 1.696, 20.269], [9.933, 2.696, 23.94], [6.177, 5.421, 17.411], [4.274, 1.784, 17.033], [1.662, 5.208, 17.377], [6.472, 2.729, 13.268], [4.872, 1.861, 19.224], [1.13, 10.426, 18.955], [3.13, 5.359, 13.828], [4.552, 1.38, 13.204], [0.598, 2.303, 13.834], [9.775, 5.936, 15.475], [3.612, 6.468, 15.735], [6.906, 8.824, 13.899], [1.08, 10.333, 16.632], [4.828, 4.2, 12.408], [7.664, 9.133, 10.859], [7.007, 0.027, 16.397], [7.994, 8.627, 16.323], [4.165, 7.052, 18.676], [6.038, 7.932, 16.29], [7.823, 0.958, 12.891], [4.83, 10.165, 16.424], [1.169, 7.356, 18.729], [4.51, 4.216, 15.34], [8.629, 9.685, 12.689]]}, "structure_after_r2SCAN": {"cell_angstrom": [10.5, 10.5, 29.0], "elements": "Si Si Si O O O O O Si O O O O O O O O O Si O Si O O O Si O O O O O Si O Si O O Si Si O Si Si Si O O O Si O O O Si O O Si O Si Si O O O O O O O O Si O O O Si Si O Si Si Hf O O Hf Hf O Hf O O O O O O Hf O Hf O Hf Hf O O Hf Hf O O O O Hf O O Hf O O O O Hf Hf Hf O Hf O O O O O Hf O O O O O Hf O Hf Hf O Hf O O O Hf O Hf O O O O O Hf O O O O O Ce Ce O Gd O Ce O O O Ce O O O Ce O O O Gd O O Ce", "tags": "10100011001001011011010010101011010110001111011001101101000110010101100012212221222112122222121212221112112111221111212111212122111122222121112111111111111111111111111", "positions_angstrom": [[8.94, 4.614, 15.066], [5.356, 6.507, 5.676], [5.501, 1.627, 9.03], [4.18, 5.397, 5.515], [1.628, 4.806, 5.443], [1.114, 8.47, 7.61], [5.338, 9.02, 11.758], [4.776, 2.53, 10.178], [8.049, 5.33, 5.888], [6.78, 2.412, 8.341], [10.422, 4.098, 11.382], [6.089, 2.103, 5.824], [2.906, 4.525, 7.739], [2.71, 10.171, 11.918], [0.042, 10.028, 5.811], [9.45, 2.272, 9.824], [7.468, 5.214, 14.7], [6.75, 5.894, 5.082], [3.015, 5.59, 8.94], [9.672, 8.28, 14.138], [1.043, 8.726, 6.018], [5.639, 8.085, 9.463], [2.514, 9.02, 5.458], [9.442, 9.755, 8.144], [0.433, 2.002, 9.201], [4.476, 9.098, 7.362], [0.203, 0.308, 12.264], [7.927, 3.803, 6.396], [2.34, 0.564, 14.411], [8.487, 1.21, 6.593], [1.284, 4.294, 10.533], [1.422, 1.123, 10.127], [0.017, 8.71, 8.768], [1.324, 6.554, 13.469], [3.513, 2.834, 5.802], [8.995, 3.715, 10.514], [5.488, 8.413, 13.254], [0.571, 7.324, 5.357], [4.574, 1.642, 6.175], [4.758, 7.742, 8.196], [3.497, 0.161, 13.295], [1.999, 3.545, 14.597], [5.881, 0.236, 9.744], [4.302, 9.354, 14.004], [0.358, 5.767, 5.796], [1.163, 3.424, 9.186], [0.71, 9.169, 10.193], [5.62, 6.753, 7.259], [9.351, 6.058, 8.322], [1.717, 5.734, 9.938], [8.953, 4.882, 9.37], [4.083, 9.208, 5.781], [4.214, 5.073, 9.906], [0.292, 7.133, 14.543], [9.804, 0.37, 7.015], [9.7, 7.381, 9.145], [4.896, 7.964, 5.057], [0.142, 5.61, 7.417], [4.504, 1.344, 7.78], [5.201, 6.844, 13.469], [2.552, 3.748, 11.441], [0.369, 1.413, 7.72], [4.37, 0.25, 5.357], [4.188, 3.824, 10.944], [9.456, 5.36, 5.061], [10.091, 1.083, 15.113], [3.315, 7.041, 8.362], [1.297, 10.374, 11.143], [6.184, 9.281, 10.404], [8.207, 6.273, 7.208], [3.06, 4.377, 6.116], [7.349, 2.369, 6.804], [1.074, 8.648, 19.796], [9.995, 4.993, 23.531], [6.498, 7.8, 23.586], [8.356, -0.023, 19.202], [1.248, 8.951, 23.156], [9.997, 10.243, 23.532], [8.246, 3.7, 23.16], [3.924, 3.866, 18.314], [1.247, 7.481, 21.765], [1.245, 4.956, 21.573], [2.996, 4.993, 23.527], [1.585, 2.027, 17.212], [9.834, 1.308, 19.994], [2.997, 1.117, 22.057], [10.534, 3.658, 19.082], [8.249, 8.95, 23.16], [6.494, 2.55, 23.587], [6.496, 1.114, 22.062], [1.246, 3.701, 23.155], [8.244, 2.229, 21.774], [9.174, 3.736, 16.423], [2.998, 6.367, 22.057], [8.4, 3.366, 19.623], [4.755, 10.206, 21.574], [2.947, 9.163, 16.792], [2.998, 7.803, 23.582], [4.752, 4.957, 21.575], [4.747, 3.7, 23.157], [6.369, 3.583, 19.628], [3.027, 8.482, 20.194], [1.14, 1.867, 19.146], [8.247, 7.48, 21.771], [9.556, 8.921, 19.788], [8.433, 5.119, 18.809], [8.246, 4.954, 21.577], [2.64, 7.117, 16.983], [8.313, 7.236, 19.359], [8.464, 1.68, 16.255], [4.749, 7.481, 21.769], [9.994, 1.114, 22.06], [7.18, 8.86, 18.77], [9.338, 10.298, 17.282], [4.841, 10.075, 18.461], [6.357, 6.703, 19.98], [8.246, 10.204, 21.577], [3.079, 3.417, 16.456], [6.496, 4.991, 23.534], [8.087, 1.96, 18.198], [7.715, 3.56, 11.422], [9.421, 3.591, 13.871], [1.245, 10.206, 21.573], [5.717, 5.911, 15.443], [10.0, 7.802, 23.583], [4.873, 8.47, 19.592], [4.75, 8.951, 23.158], [1.244, 2.23, 21.766], [10.449, 5.482, 18.106], [1.042, 7.888, 15.794], [6.674, 0.91, 20.015], [10.105, 6.439, 20.014], [6.498, 6.364, 22.061], [4.747, 2.231, 21.768], [9.996, 6.366, 22.059], [6.497, 10.241, 23.536], [2.998, 10.243, 23.526], [7.058, 2.437, 15.105], [2.995, 2.553, 23.581], [9.07, 7.143, 17.518], [5.34, 5.17, 18.894], [2.933, 1.552, 19.958], [9.997, 2.552, 23.584], [6.192, 5.324, 17.241], [4.288, 1.731, 16.811], [1.78, 5.102, 17.093], [6.506, 2.682, 13.146], [4.913, 1.786, 18.959], [1.182, 10.33, 18.655], [3.196, 5.37, 13.617], [4.606, 1.307, 13.124], [0.595, 2.309, 13.651], [9.951, 5.894, 15.242], [3.681, 6.522, 15.479], [6.979, 8.82, 13.784], [1.164, 10.263, 16.393], [4.871, 4.172, 12.336], [7.752, 9.151, 10.727], [7.112, 0.04, 16.153], [8.082, 8.598, 16.123], [4.198, 6.949, 18.437], [6.116, 7.87, 16.117], [7.836, 0.975, 12.8], [4.909, 10.147, 16.186], [1.193, 7.248, 18.408], [4.503, 4.221, 15.216], [8.689, 9.676, 12.572]]}, "run_times": ["melt and quench of 2 cells with the learned potential PET-MAD, 64 runs (167 atoms): 2,707 to 6,148 s each on 4 vCPUs (AMD EPYC, Intel Xeon).", "r²SCAN relaxation in VASP, 127 runs (167 atoms): 1,610 to 22,745 s each on 16 vCPUs (AMD EPYC, Intel Xeon).", "HSE06 single point in VASP, 4 runs (167 atoms): 1,684 to 2,945 s each on 16 vCPUs (AMD EPYC, Intel Xeon).", "r²SCAN relaxation in VASP, with no result as it passed its time limit: 24,004 s on 16 vCPUs (Intel Xeon)."]}